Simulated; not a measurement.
{"formula": "TiCo2Pd", "space_group": "P4/mmm", "property": "Bader charges", "method": {"name": "r²SCAN, with Bader's analysis of the density", "program": "our DFT code", "known_error": "In our tests on over 100 crystals, our DFT code's and VASP's mean charges of an element differed by 0.01 e in the median, and by about 0.3 e at most, in perchlorates, where our DFT code's match a calculation with all the electrons."}, "notes": ["A Bader charge is not an oxidation state: in a salt it's usually smaller, and in an alloy it also counts how the atoms share the space.", "Our own script averages the atoms' charges, and gives any maximum of the density on a bond between two like atoms of a non-metal or metalloid to those atoms.", "Electrons between the atoms, as in an electride, count as an atom's unless the density has a maximum there.", "The remaining notes are on the crystal's structure and ground state.", "r²SCAN puts the magnetic metals Cr, Fe and Co too low in energy beside many of their compounds, so one that has been made can seem unstable, most of all where that element is among its competing phases.", "r²SCAN can give a metal moments that are too large, or that the real one lacks, and can choose the wrong order."], "values": {"mean_charges_e": {"Ti": 1.45, "Co": -0.24, "Pd": -0.97}, "mean_basin_volumes_Å3": {"Ti": 9.2, "Co": 12.7, "Pd": 16.9}}, "structure": {"cell": {"a": 3.677, "c": 3.802}, "sites": [["Ti", "1a", 0, 0, 0], ["Co", "2e", 0, 0.5, 0.5], ["Pd", "1c", 0.5, 0.5, 0]], "relaxed_in": "r²SCAN", "starting_structure": "a calculated one from the Alexandria database"}, "ground_state": {"method": "r²SCAN", "program": "our DFT code", "energy_above_hull_meV_per_atom": 60, "magnetic_order": "ferrimagnetic"}, "run_times": {"this_property": ["Our DFT code, r²SCAN single point with Bader charges (4 atoms, 3,888 k-points, spin-polarised): 2.4 min on 4 vCPUs (Intel Xeon)."]}}